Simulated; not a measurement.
{"formula": "KAg2SbS4", "space_group": "I-42m", "property": "relaxed structure and ground state", "method": {"name": "r²SCAN0", "program": "dft", "in_general": "The crystal is relaxed with density functional theory in a plane-wave PAW code, using r²SCAN0, a hybrid of r²SCAN with a quarter of exact exchange, with spin. DFT starts from a learned potential's guess (PET-MAD or PET-OMat) where that lies near the starting structure, and from the starting structure too where the guess goes far. A few collinear magnetic orders are tried wherever a moment survives, and the relaxation keeps the starting symmetry unless such an order lowers it. All this is at 0 K, for perfectly ordered crystals, without zero-point energy, spin–orbit coupling, a Hubbard U or long-range dispersion forces. Here r²SCAN relaxes each crystal first and searches its magnetic orders. r²SCAN0 then relaxes it again on a coarser k-mesh, and its energy is corrected to the usual mesh by the change that r²SCAN shows between the two. In HSE06, where we tested it, that leaves an error of about 2 meV per atom in an insulator, and up to 20 in a metal. Where both functionals give a crystal no moments and a gap of over 0.15 eV, and r²SCAN shows that the coarser mesh displaces its structure, that is corrected in the same way."}, "values": {"volume_Å3_per_atom": 25.42, "density_g_per_cm3": 4.12, "formation_energy_eV_per_atom": -0.558, "band_gap_eV": 2.5, "least_direct_gap_eV": 3.41, "magnetic_order": "none"}, "structure": {"cell": {"a": 6.868, "c": 8.622}, "sites": [["K", "2a", 0, 0, 0], ["Ag", "4d", 0, 0.5, 0.25], ["Sb", "2b", 0, 0, 0.5], ["S", "8i", 0.1974, 0.1974, 0.3468]], "relaxed_in": "r²SCAN0", "starting_structure": "a measured one from the Crystallography Open Database", "before_relaxation": {"space_group": "I-42m", "cell": {"a": 6.886, "c": 8.438}, "sites": [["K", "2a", 0, 0, 0], ["Ag", "4d", 0, 0.5, 0.25], ["Sb", "2b", 0, 0, 0.5], ["S", "8i", 0.199, 0.199, 0.342]]}}, "measured": ["Measured at an unlisted temperature: a = 6.886 Å and c = 8.438 Å (Schimek et al., Journal of Solid State Chemistry, 1996; COD 1509659). The relaxed volume is 1.6% larger. In the measured cell, the relaxed fractional coordinates put every atom within 0.05 Å of its measured place."], "notes_on_the_results": {"notes": ["Relaxed KAg₂SbS₄: space group I-42m, 8 atoms in the primitive cell, 25.42 Å³ per atom, 4.12 g/cm³", "Neighbours: K has 8 S (4 at 3.22 and 4 at 3.55 Å) [KS₈ triangular dodecahedron]. Ag has 4 S at 2.62 Å [AgS₄, with angles of 96 and 143°]. Sb has 4 S at 2.33 Å [SbS₄ tetrahedron]. S has 1 Sb at 2.33 Å, 2 Ag at 2.62 Å and 2 K at 3.22 and 3.55 Å.", "Formation energy: −0.558 eV per atom, from bcc K (space group Im-3m), fcc Ag (space group Fm-3m), rhombohedral Sb (space group R-3m) and orthorhombic S₈ (space group Fddd).", "Magnetism: no moments. No lower state with moments came from a search in r²SCAN, or from a start with high spins in r²SCAN0.", "r²SCAN had relaxed the crystal to 25.39 Å³ per atom.", "Band gap (r²SCAN0): 2.50 eV, indirect, from the zone-boundary point k = (0, 0, 1) to Γ. The least direct gap is 3.41 eV, at the zone-boundary point k = (0, 0, 1). On this structure r²SCAN's gap is 0.90 eV, and its least direct gap is 1.78 eV. Here k is in the reciprocal axes of the conventional cell."]}, "run_times": {"this_calculation": ["r²SCAN single point, 5 runs (8 atoms): from 9 s (75 k-points) to 22 s (6×6×6 k-mesh) on 4 vCPUs (Intel Xeon), summing to 72 s.", "r²SCAN relaxation, 2 runs (8 atoms): 18 s (75 k-points, 6 steps) and 20 s (5×5×5 k-mesh, 2 steps) on 4 vCPUs (Intel Xeon).", "r²SCAN0 single point, 3 runs (8 atoms): from 19 s (75 k-points) to 67 s (5×5×5 k-mesh) on 16 vCPUs, summing to 2.0 min.", "r²SCAN0 single point, 2 runs (8 atoms, 75 k-points): 1.7 min (spin-polarised) and 2.4 min on 16 vCPUs.", "PBEsol+U single point (8 atoms, 16 k-points, spin-polarised): 8 s on 4 vCPUs (Intel Xeon).", "r²SCAN0 relaxation (8 atoms, 75 k-points, 4 steps): 52 s on 16 vCPUs (AMD EPYC).", "r²SCAN single point with band energies, 2 runs (8 atoms, 5×5×5 k-mesh): 8 s (bands at 6 k-points) and 20 s (bands at 66 k-points) on 4 vCPUs (Intel Xeon).", "r²SCAN0 single point with band energies (8 atoms, 5×5×5 k-mesh, bands at 3 k-points): 53 s on 16 vCPUs (AMD EPYC).", "Together these used 2.3 vCPU-hours."]}}